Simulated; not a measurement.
{"property": "core-level binding energies and their shifts (XPS)", "surface": "Ru(0001), with a full layer of H in fcc hollows", "species": "COS (carbonyl sulfide), after a reaction on the surface. It has become CHOS (with H from the slab, bonded to the surface's Ru). Within the slab 3 Ru–H bonds opened.", "structure_from": "r²SCAN+rVV10 in our DFT code relaxed it, after a search with a learned potential. That search was for the whole adsorbate and met this product on the way, so other products may lie lower, and the barrier to it wasn't calculated. In that functional it lies at -0.78 eV from the clean slab and the free adsorbate.", "series": ["Core levels of the products of the adsorption of COS on Ru(0001), changing how the surface is ended"], "slab": "The slab was cut from the bulk crystal, with 4 atomic layers. The lowest 2 are held at the bulk's places. Here its cell has 64 Ru, 16 H, O, C and S in all, on 1.01 nm², which makes 0.99 of the added species per nm².", "definition": "A binding energy is the energy that takes one electron out of that atom's core shell, with the other electrons relaxed and the nuclei held, as in the main line of an X-ray photoelectron spectrum (XPS). It counts from the Fermi level. For a shift from a gas, the clean face's work function is added. A shift is this line less the other, so that a positive one is a higher binding energy. Its initial-state part is the change in the depth of the shell's Kohn–Sham level without a hole, and its final-state part is the rest, which is negative where the hole is better screened. Satellites, multiplets and vibrations are left out.", "method": "Plane-wave PAW DFT in VASP 6.6.1, in r²SCAN, RPBE and PBEsol, all on that one structure, with a cutoff of 450 eV, real-space projectors, Gaussian smearing of 0.15 eV, a shifted 3×3 mesh, and the Coulomb kernel cut off across the vacuum. The PAW files are Ru, H, O, C and S_GW. Each energy is the difference of two self-consistent total energies, with and without the hole (ΔSCF). The hole is spherical and has no spin, and the rest of the core is frozen. The runs have no spin. The electron goes to the Fermi level. Our own classical correction, for a charge and its mirror image with the calculated dipole, takes out the repulsion of the hole's periodic images. Charges are Bader's, from critic2, and count the hole's own. They're only a rough guide to a shift, since a hole makes its atom's basin swell, and the border between two atoms of one element moves easily. So a species' gain of Bader electrons overstates what the hole draws from the slab, most of all where its atom is bonded to the surface. A bond here is a distance within about 0.4 Å of the sum of two covalent radii.", "scale": "The calculation gives only differences, so each functional is made to match one measured line of each element, which no shift depends on: S 2p3/2 at 170.2 eV in H2S gas (as given by Jolly, 1980); O 1s at 539.9 eV in H2O gas (as given by Ozaki et al., 2016); C 1s at 290.84 eV in CH4 gas (as given by Wang and Chong, 2025); Ru 3d5/2 at 280 eV from the Fermi level in ruthenium (as given by the X-Ray Data Booklet).", "known_errors": "Our lab check was on faces of metals, clean and with atoms or small molecules. r²SCAN missed 19 measured shifts of the substrate's own top atoms by 0.07 eV on average, or 20% of their mean size (RPBE by 0.06 eV and PBEsol by 0.06 eV), and by 0.1 at most, and had the right sign in 15 of the 15 of 0.2 eV or more. It missed 34 binding energies by 0.20 eV on average, or 0.05% (RPBE by 0.26 eV and PBEsol by 0.27 eV), and by 0.7 at most. In a change of those from one species or surface to another it missed by 0.29 eV, or 23% of the changes' mean size. That met our own marks. It had no case like this one, with such a species on this sort of substrate, so these values' errors may be larger. On the molecules by which we chose the PAW files, r²SCAN's shifts differed on average from those of all-electron PySCF, whose whole core relaxes, by 0.29 eV for S (6%; 6 molecules; 0.05 eV in the final-state part alone), 0.03 eV for O (2%; 8 molecules; 0.05 eV in the final-state part alone), 0.05 eV for C (1%; 10 molecules; 0.03 eV in the final-state part alone) and 0.34 eV for Ru (5%; 3 molecules; 0.07 eV in the final-state part alone). In tests on Al, Cu or Ru, a line moved by 0.02 eV on average and 0.07 at most with the holes twice as far apart, at the same coverage (6 holes, in PBEsol); by 0.01 eV on average and 0.02 at most with a finer k-mesh (6 holes, in PBEsol); by 0.04 eV on average and 0.14 at most with a cutoff of 600 eV and exact projectors (6 holes, in r²SCAN). At the top of a tall species the holes' distance moved one by 0.11 eV. No thicker slab of a metal was tested. No shift of a surface species from a free molecule was checked against measurements, and such a one also has the error of the face's vacuum level. The lines are for this coverage, and include the field of the species in the other cells. In three PBEsol tests outside metals, a quarter of the coverage moved a line by 0.14 to 0.37 eV, or 14 to 27% of the species' change to the vacuum level. A line also depends on its structure: bonds 0.02 Å shorter moved one molecule's Hf 4f by 0.22 eV.", "substrate": {"about": "Its own lines are of a hole in a supercell of 96 atoms of the bulk crystal, at the slab's calculated lattice. The scales' crystals have lattices of their own, so even a pure metal's line can differ a little from the one that sets its scale.", "binding_energy_eV": {"Ru 3d5/2": {"r²SCAN": 279.99, "RPBE": 280.0, "PBEsol": 279.99}}, "clean_face's_work_function_eV": {"r²SCAN": 5.0, "RPBE": 4.84, "PBEsol": 5.03}, "work_function_with_the_species_in_r²SCAN_eV": 5.14}, "lines": [{"line": "S 2p3/2", "atom": "S1", "which_is": "S in CHOS, bonded to C, and to 3 Ru of the surface", "atoms_like_it_with_itself": 1, "bond_lengths_ang": {"C": [1.88], "surface Ru": [2.33, 2.39, 2.52]}, "height_over_the_clean_face's_outermost_heavy_atom_ang": 1.9, "binding_energy_eV": {"r²SCAN": 162.2, "RPBE": 162.27, "PBEsol": 162.36}, "shifts": [{"from": "free COS's S bonded to C", "eV": {"r²SCAN": -3.48, "RPBE": -3.47, "PBEsol": -3.32}, "initial-state_part_in_r²SCAN_eV": 0.61, "final-state_part_in_r²SCAN_eV": -4.09}], "in_r²SCAN": {"bader_charge_without_and_with_the_hole_e": [-0.27, -0.27], "species'_gain_of_bader_electrons_with_the_hole": 0.84, "correction_for_the_hole's_images_already_included_eV": -0.01}}, {"line": "O 1s", "atom": "O2", "which_is": "O in CHOS, bonded to C", "atoms_like_it_with_itself": 1, "bond_lengths_ang": {"C": [1.18]}, "height_over_the_clean_face's_outermost_heavy_atom_ang": 4.1, "doubt": "The hole draws much of an electron from the slab, although it lies over 4 Å above the surface. That state may be weak in a spectrum, whose main line would then lie higher.", "binding_energy_eV": {"r²SCAN": 531.31, "RPBE": 531.26, "PBEsol": 531.33}, "shifts": [{"from": "free COS's O bonded to C", "eV": {"r²SCAN": -4.11, "RPBE": -4.17, "PBEsol": -4.05}, "initial-state_part_in_r²SCAN_eV": -0.66, "final-state_part_in_r²SCAN_eV": -3.45}], "in_r²SCAN": {"bader_charge_without_and_with_the_hole_e": [-1.09, -0.72], "species'_gain_of_bader_electrons_with_the_hole": 0.84, "correction_for_the_hole's_images_already_included_eV": -0.03}}, {"line": "C 1s", "atom": "C3", "which_is": "C in CHOS, bonded to H, O and S", "atoms_like_it_with_itself": 1, "bond_lengths_ang": {"H": [1.11], "O": [1.18], "S": [1.88]}, "height_over_the_clean_face's_outermost_heavy_atom_ang": 3.1, "binding_energy_eV": {"r²SCAN": 286.13, "RPBE": 285.94, "PBEsol": 286.06}, "shifts": [{"from": "free COS's C bonded to O and S", "eV": {"r²SCAN": -4.27, "RPBE": -4.26, "PBEsol": -4.14}, "initial-state_part_in_r²SCAN_eV": -0.2, "final-state_part_in_r²SCAN_eV": -4.07}], "in_r²SCAN": {"bader_charge_without_and_with_the_hole_e": [0.99, 0.03], "species'_gain_of_bader_electrons_with_the_hole": 0.91, "correction_for_the_hole's_images_already_included_eV": 0.0}}, {"line": "Ru 3d5/2", "atom": "Ru4", "which_is": "surface Ru bonded to 2 H and 9 Ru, and to S of the species", "atoms_like_it_with_itself": 3, "bond_lengths_ang": {"H": [1.85, 1.86], "Ru": "2.64 to 2.75", "species S": [2.39]}, "height_over_the_clean_face's_outermost_heavy_atom_ang": 0.1, "binding_energy_eV": {"r²SCAN": 279.92, "RPBE": 279.93, "PBEsol": 279.91}, "shifts": [{"from": "the substrate's own line", "eV": {"r²SCAN": -0.07, "RPBE": -0.06, "PBEsol": -0.08}, "initial-state_part_in_r²SCAN_eV": -0.05, "final-state_part_in_r²SCAN_eV": -0.02}], "in_r²SCAN": {"bader_charge_without_and_with_the_hole_e": [0.2, -0.12], "range_of_the_like_atoms'_initial-state_shifts_from_this_one_eV": [-0.08, 0.03], "correction_for_the_hole's_images_already_included_eV": 0.0}}], "agreement_of_the_functionals": {"shifts_whose_sign_they_agree_on": 3, "shifts_whose_sign_they_disagree_on": 0, "other_shifts_within_0.1_eV_of_zero_in_one_or_more": 1, "their_mean_span": "0.11 eV, or 4% of the shifts' mean size"}, "clean_face's_top_atoms'_binding_energies_in_r²SCAN_eV": ["Ru bonded to 3 H and 9 Ru, 0.0 Å deep: 279.77", "Ru bonded to 12 Ru, 2.1 Å deep: 280.10"], "structure": {"about": "In Å, with z along the outward normal. The atoms with lines are numbered, and the rest of the species and the slab's nearest atoms follow.", "cell_ang": [[10.788, 0.0, 0.0], [-5.394, 9.343, 0.0], [0.0, 0.0, 21.0]], "atoms": ["S1 0.00 0.00 0.00", "O2 0.47 -1.53 2.18", "C3 0.96 -1.09 1.20", "Ru4 -0.09 -1.53 -1.84", "H 2.00 -1.21 0.85", "H 1.26 -2.39 -0.92", "H -1.45 -2.37 -0.88", "H 2.64 0.02 -0.90", "Ru 1.23 0.75 -1.83", "Ru -1.45 0.78 -1.91", "Ru -1.44 -0.79 -4.01", "Ru 1.26 -0.78 -4.00", "Ru -0.10 -3.12 -4.00", "Ru -2.81 -1.57 -1.91", "Ru 2.64 -1.58 -1.92", "Ru -1.45 -3.91 -1.90", "Ru 1.26 -3.92 -1.91", "H 1.27 2.36 -0.89", "H 3.97 -2.35 -0.86", "H -1.46 2.39 -0.89", "H -2.86 -0.02 -0.89", "H -0.09 -4.67 -0.87"]}, "run_times": ["the ground state of a slab in VASP, in PBEsol and then RPBE and then r²SCAN (83 atoms): 1,485 s on 16 vCPUs (Intel Xeon).", "a core hole of a slab in VASP, in PBEsol and then RPBE and then r²SCAN, 4 runs (83 atoms): 1,106 to 1,679 s each on 16 vCPUs (AMD EPYC, Intel Xeon)."]}